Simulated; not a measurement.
{"formula": "YAgInSn", "space_group": "Pmmm", "property": "optical response and colour of a metal", "method": {"name": "r²SCAN", "program": "dft", "known_error": "In our tests on 21 metals, its reflectance near 633 nm missed the measured one by 4 percentage points in the median, but by 19 to 28 in copper, TiN and AuAl₂, and in an earlier test by 38 in VN."}, "notes": ["The spectrum is that of independent particles, without local fields or spin–orbit coupling. The free electrons' damping isn't calculated, but taken as 0.1 eV. The transitions between bands are smeared by 0.1 eV, and their lifetimes, which would smooth peaks and dips, are left out.", "A reflectance is a flat surface's at normal incidence, and the colour is that of its mirror reflection in daylight. They and ε are means over polarisations. The film is free-standing and has that mean ε, and the sunlight is AM1.5G. The sphere is far smaller than the wavelength, and a value for a range is a mean over photon energy.", "r²SCAN puts the filled d bands of Ag too high, so any transitions from them begin too low, in a true metal by some tenths of an eV.", "The lowest plasmon is taken as the first energy at which ε₁ rises through zero with an ε₂ under 2, or under 5 if that zero is sharp. The strongest peak of energy loss can lie far higher. Over 8 eV ε₁ often grazes zero, so the plasmon can be many eV wide, and another zero could have counted. Its energy hasn't been tested against measurement.", "The remaining notes are on the crystal's structure and ground state.", "r²SCAN puts grey tin, the reference for Sn, about 0.1 eV per atom too far below white tin, the metal (against the real difference in Mehl et al., arXiv:2010.07168). So a metal's formation energy can be about 0.1 eV too high for each Sn atom, as our fit to measured intermetallics also finds, with a wide scatter. That changes its energy above the hull only where elemental Sn is a competing phase."], "structure": {"cell": {"a": 4.431, "b": 4.445, "c": 4.71}, "sites": [["Y", "1a", 0, 0, 0], ["Ag", "1d", 0.5, 0, 0.5], ["In", "1g", 0, 0.5, 0.5], ["Sn", "1f", 0.5, 0.5, 0]], "relaxed_in": "r²SCAN", "starting_structure": "a calculated one from the Alexandria database"}, "values": {"unscreened_plasma_energy_of_free_electrons_eV": 5.59, "least_unscreened_plasma_energy_over_polarisations_eV": 5.25, "polarisation_of_plasmon_and_onset": "none, as they are those of the mean ε", "lowest_plasmon_eV": 12.59, "interband_onset_eV": null, "reflectance_percent": {"450 nm": 62, "550 nm": 66, "633 nm": 67, "650 nm": 67}, "permittivity_at_633_nm": {"ε1": -13, "ε2": 25}, "interband_ε2": {"0.5 eV": 21, "0.75 eV": 27, "1 eV": 33, "1.25 eV": 36, "1.5 eV": 37, "2 eV": 23, "3 eV": 10, "5 eV": 6.8}, "plasmonic_quality_−ε1/ε2_at_633_nm": 0.53, "colour_CIELAB": {"L*": 85, "a*": -1, "b*": 4, "C*": 4}, "sunlight_absorbed_by_an_opaque_piece_percent": 34, "daylight_through_a_10_nm_film_percent": 21, "width_of_hyperbolic_range_eV": 0.0, "absorption_of_a_small_sphere_in_water_um2_per_um3": {"400 to 700 nm": 15, "700 to 1350 nm": 4.3}, "mean_interband_ε2_from_800_to_2500_nm": 31}, "ground_state": {"method": "r²SCAN", "program": "dft", "energy_above_hull_meV_per_atom": 52, "magnetic_order": "none"}, "notes_on_the_results": {"notes": ["The free electrons' plasma energy is 5.59 eV (5.7 along a, 5.8 along b and 5.3 along c). With the transitions between bands, the lowest plasmon lies at 12.59 eV, where the mean ε₁ rises through zero and ε₂, with the free electrons' part, is 0.50.", "Up to 8 eV, the mean ε₂ of the transitions between bands has a local peak of 37 at 1.5 eV. It is already over 1 at 0.3 eV, the lowest energy that is looked at, so no onset is given. A clear window, in which it stays under 1 just above the plasmon, is looked for only where the plasmon lies under 5 eV.", "At 633 nm, by axis, ε is −15 + 24i along a, −2.4 + 20i along b and −22 + 30i along c. Depending on the polarisation, it reflects 70% along a, 56% along b and 75% along c, a contrast of 19 points.", "The absorption of a small sphere of it in water has no strong, clear peak between 0.5 and 5 eV, but rises to 74 μm² per μm³ by 5 eV. The sphere's plasmon needs ε₁ near −3.5 and a small ε₂.", "From 0.75 eV to 1.49 eV, ε₁ is negative for one polarisation and positive for another. But to count as hyperbolic it has to be larger in size than ε₂ in both, and no such range is 0.05 eV wide. Within that stretch it comes nearest at 1.22 eV, where ε is 0.41 + 46i along a, −8.2 + 21i along b and 6.6 + 45i along c."]}, "run_times": {"this_property": ["r²SCAN single point with independent-particle optics (4 atoms, 640 k-points, 320-point k-mesh for the optics, 62 bands, k·p interpolation between the k-points): 44 s on 4 vCPUs (AMD EPYC)."]}}